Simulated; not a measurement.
{"material": "amorphous Ti₂Y₂O₇ on Ge₇Sn", "family": "amorphous insulators on silicon, germanium and other cubic channels", "design": {"channel": "Ge7Sn", "host": "Y", "guest": "Ti", "share": 0.5, "nitrogen": 0}, "what": "one periodic stack of amorphous Ti₂Y₂O₇ and Ge₇Sn(001), with two interfaces", "formula": "Sn12Ti24Y24Ge76O100", "method": "A stack is periodic, with two abrupt interfaces on Ge₇Sn(001), and has no native oxide, interlayer, hydrogen or fixed charge. The insulator has just enough extra anions to take the electrons of the faces' cut bonds. The channel is an unstrained, ordered cell of eight atoms, and not a random alloy. The insulator was melted and quenched between the faces by the learned potential PET-MAD, with every mass set to 25 u, under restraints that keep the channel whole, its back bonds free of anions, the anions apart and the film unpolarised. Then r²SCAN relaxed it for up to about eight steps at one k-point, with the channel's inner planes held, and lined up the two sides by the potentials at their atoms. The insulator's edges are medians over 6 cells of the glass alone, which PET-MAD quenched and r²SCAN relaxed. They are from PBE0 with 1/ε∞ of exact exchange, in one snapshot of PET-MAD's zero-point and 300 K vibrations. The channel's edges are HSE06's at r²SCAN's lattice, with the valence edge raised as spin–orbit coupling raises r²SCAN's. The code is our DFT code, but for the channel's lattice and spin–orbit shift and the glass's ε∞, which are VASP's.", "check_against_measurements": {"summary": "This method failed its check, against internal photoemission from one group on 12 channels and photoemission from seven groups on silicon. Between channels, a change in the insulator's conduction edge over the channel's valence edge was 0.68 eV off (root mean square), where 0.5 was allowed and predicting no change gives 0.70. A change of insulator was 0.69 eV off for electrons, against 0.64, and 0.87 for holes, against 0.92. Without silica, both were about twice as far off as predicting no change. Against internal photoemission, the conduction edges of insulators other than silica lay 0.5 eV too low on silicon, on average, and 0.5 eV too high on germanium. Barriers for holes were 0.7 eV too high on average, and Al₂O₃'s and HfO₂'s on silicon 0.9 to 2.3 eV too high. Nine of the alloy channels weren't compared, SiGe among them. The channel's gap, which the barrier for electrons subtracts, is unchecked, as are the density, the permittivity and the bonds.", "properties": {}}, "caveats": ["The potential feels no long-range field, and it sets where the ions near the interface end up, and so the interface's dipole. Melting eight pairs again in r²SCAN moved their mean barriers by up to 0.7 eV, and the standard errors leave that out.", "A stack has a gap if r²SCAN gives it over 0.3 eV at its one k-point. The others are averaged in, and the mean is unsound if they are the majority.", "By our own rule, a cell is partly crystallised if its cations' strongest Bragg peak is over half a perfect crystal's. Glassy ones have 0.15 to 0.4 of it, and some lie between.", "The hybrid's gaps of these glasses can miss those of real films by about 2 eV either way. Silica's is 9.9 eV against a measured 8.9 (Afanas'ev and Stesmans, 2000)."], "caution": "Some of these results are doubtful; see the notes after them.", "this_stack": {"electron_barrier_ev": 2.503, "hole_barrier_ev": 2.699, "r2scan_gap_at_one_k_point_ev": 0.464}, "mean_of_all_stacks": {"electron_barrier_ev": 2.305, "hole_barrier_ev": 2.897, "percent_with_a_gap": 90.0}, "partly_crystallised": false, "strongest_bragg_peak_of_the_cations": 0.204, "mean_atom_of_the_channel_faces": {"bonds_to_insulator_anions": 2.0, "bonds_to_insulator_cations": 0.0, "bonds_along_the_face": 0.0, "share_with_under_four_bonds": 0.0}, "largest_force_left_ev_angstrom": 0.13, "quench_ps": 13.8, "structure_from_learned_potential": {"lattice_angstrom": [[11.592, 0.0, 0.0], [0.0, 11.592, 0.0], [0.0, 0.0, 32.267]], "sites_fractional": [["Ge", 0.9636, 0.9696, 0.4541], ["Ge", 0.2749, 0.3025, 0.4584], ["Ge", 0.9701, 0.428, 0.4601], ["Ge", 0.2456, 0.7538, 0.4652], ["Ge", 0.5402, 0.03, 0.4487], ["Ge", 0.752, 0.2312, 0.4673], ["Ge", 0.5081, 0.4799, 0.4517], ["Ge", 0.7335, 0.7637, 0.4523], ["Ge", 0.1288, 0.3812, 0.4071], ["Sn", 0.3705, 0.1389, 0.4104], ["Ge", 0.1174, 0.8639, 0.4136], ["Sn", 0.3826, 0.6356, 0.4116], ["Ge", 0.6322, 0.3575, 0.4081], ["Sn", 0.8728, 0.1281, 0.4053], ["Ge", 0.6214, 0.8802, 0.4015], ["Sn", 0.8668, 0.6027, 0.4164], ["Ge", 0.0092, 0.2571, 0.3605], ["Ge", 0.2419, 0.9926, 0.3649], ["Ge", 0.9971, 0.7424, 0.3649], ["Ge", 0.2504, 0.5067, 0.3619], ["Ge", 0.5028, 0.2527, 0.3595], ["Ge", 0.7477, 0.998, 0.3578], ["Ge", 0.5017, 0.7541, 0.3589], ["Ge", 0.744, 0.4903, 0.3619], ["Ge", 0.125, 0.125, 0.3158], ["Ge", 0.375, 0.375, 0.3158], ["Ge", 0.125, 0.625, 0.3158], ["Ge", 0.375, 0.875, 0.3158], ["Ge", 0.625, 0.125, 0.3158], ["Ge", 0.875, 0.375, 0.3158], ["Ge", 0.625, 0.625, 0.3158], ["Ge", 0.875, 0.875, 0.3158], ["Ge", 0.0041, 0.9959, 0.2724], ["Ge", 0.2459, 0.2541, 0.2724], ["Ge", 0.0041, 0.4959, 0.2724], ["Ge", 0.2459, 0.7541, 0.2724], ["Ge", 0.5041, 0.9959, 0.2724], ["Ge", 0.7459, 0.2541, 0.2724], ["Ge", 0.5041, 0.4959, 0.2724], ["Ge", 0.7459, 0.7541, 0.2724], ["Ge", 0.125, 0.375, 0.226], ["Sn", 0.375, 0.125, 0.226], ["Ge", 0.125, 0.875, 0.226], ["Sn", 0.375, 0.625, 0.226], ["Ge", 0.625, 0.375, 0.226], ["Sn", 0.875, 0.125, 0.226], ["Ge", 0.625, 0.875, 0.226], ["Sn", 0.875, 0.625, 0.226], ["Ge", 0.0041, 0.2541, 0.1796], ["Ge", 0.2459, 0.9959, 0.1796], ["Ge", 0.0041, 0.7541, 0.1796], ["Ge", 0.2459, 0.4959, 0.1796], ["Ge", 0.5041, 0.2541, 0.1796], ["Ge", 0.7459, 0.9959, 0.1796], ["Ge", 0.5041, 0.7541, 0.1796], ["Ge", 0.7459, 0.4959, 0.1796], ["Ge", 0.125, 0.125, 0.1362], ["Ge", 0.375, 0.375, 0.1362], ["Ge", 0.125, 0.625, 0.1362], ["Ge", 0.375, 0.875, 0.1362], ["Ge", 0.625, 0.125, 0.1362], ["Ge", 0.875, 0.375, 0.1362], ["Ge", 0.625, 0.625, 0.1362], ["Ge", 0.875, 0.875, 0.1362], ["Ge", 0.0044, 0.9961, 0.0908], ["Ge", 0.2455, 0.2567, 0.0878], ["Ge", 0.0062, 0.497, 0.0939], ["Ge", 0.2468, 0.7538, 0.0951], ["Ge", 0.4966, 0.0061, 0.0907], ["Ge", 0.7582, 0.2413, 0.0927], ["Ge", 0.5109, 0.4898, 0.0944], ["Ge", 0.7425, 0.7603, 0.0898], ["Ge", 0.1179, 0.3834, 0.0427], ["Sn", 0.3806, 0.137, 0.0373], ["Ge", 0.1345, 0.8767, 0.0485], ["Sn", 0.3745, 0.6175, 0.0522], ["Ge", 0.6424, 0.3736, 0.0519], ["Sn", 0.8741, 0.1107, 0.0387], ["Ge", 0.6178, 0.8886, 0.0436], ["Sn", 0.8905, 0.6362, 0.048], ["Ge", 0.9772, 0.2783, 0.9976], ["Ge", 0.2684, 0.969, 0.9983], ["Ge", 0.0316, 0.7503, 0.9999], ["Ge", 0.2265, 0.532, 0.9997], ["Ge", 0.5448, 0.2616, 0.9984], ["Ge", 0.7098, 0.0173, 0.9883], ["Ge", 0.477, 0.7675, 0.0057], ["Ge", 0.779, 0.4811, 0.0078], ["O", 0.7911, 0.3038, 0.6214], ["O", 0.9903, 0.1587, 0.8296], ["O", 0.3768, 0.9511, 0.5697], ["O", 0.0118, 0.2758, 0.6656], ["O", 0.1407, 0.6327, 0.8778], ["O", 0.1805, 0.4562, 0.6996], ["O", 0.1941, 0.3154, 0.5056], ["Y", 0.7648, 0.9523, 0.5236], ["O", 0.9442, 0.0313, 0.5046], ["O", 0.1006, 0.3131, 0.5798], ["Y", 0.7944, 0.9345, 0.7198], ["O", 0.5126, 0.6865, 0.961], ["O", 0.9584, 0.6968, 0.6405], ["O", 0.9326, 0.9373, 0.7805], ["Ti", 0.8842, 0.3027, 0.8352], ["Ti", 0.2938, 0.7718, 0.6526], ["Ti", 0.0541, 0.1297, 0.6841], ["O", 0.1819, 0.1664, 0.8784], ["Y", 0.16, 0.1803, 0.7973], ["O", 0.636, 0.1516, 0.9731], ["O", 0.8612, 0.372, 0.9816], ["O", 0.5891, 0.2319, 0.7659], ["O", 0.3052, 0.5148, 0.9536], ["O", 0.9154, 0.2922, 0.4793], ["Y", 0.0281, 0.3832, 0.7317], ["Ti", 0.7279, 0.0628, 0.819], ["O", 0.7898, 0.3364, 0.7143], ["Y", 0.6048, 0.7401, 0.6595], ["Y", 0.0528, 0.1777, 0.5274], ["Ti", 0.4377, 0.722, 0.8377], ["O", 0.5986, 0.9574, 0.5588], ["O", 0.4266, 0.7623, 0.7578], ["O", 0.1098, 0.5717, 0.5721], ["O", 0.2846, 0.74, 0.8183], ["O", 0.628, 0.8014, 0.7283], ["O", 0.5104, 0.6684, 0.5679], ["O", 0.6616, 0.4661, 0.7748], ["O", 0.6044, 0.5259, 0.8947], ["Ti", 0.451, 0.166, 0.768], ["Y", 0.5204, 0.1365, 0.6783], ["O", 0.5177, 0.5613, 0.6689], ["O", 0.9247, 0.0433, 0.6783], ["Ti", 0.9385, 0.7621, 0.7907], ["O", 0.2092, 0.878, 0.6233], ["O", 0.6093, 0.4338, 0.5896], ["O", 0.6696, 0.7788, 0.5042], ["O", 0.8558, 0.196, 0.8965], ["O", 0.3525, 0.1773, 0.8145], ["O", 0.3609, 0.8501, 0.9801], ["O", 0.3639, 0.0499, 0.8923], ["Ti", 0.2638, 0.0183, 0.6121], ["O", 0.5574, 0.6429, 0.8149], ["O", 0.734, 0.7293, 0.8984], ["O", 0.7073, 0.9525, 0.9393], ["O", 0.3752, 0.5942, 0.8719], ["O", 0.0438, 0.2343, 0.9517], ["Y", 0.2578, 0.6606, 0.7538], ["O", 0.4856, 0.2649, 0.8866], ["O", 0.5508, 0.356, 0.9566], ["O", 0.3153, 0.4631, 0.5527], ["O", 0.2843, 0.8428, 0.508], ["O", 0.8348, 0.6735, 0.8124], ["O", 0.9568, 0.4693, 0.6153], ["Y", 0.5256, 0.9548, 0.8848], ["O", 0.7298, 0.5989, 0.6933], ["O", 0.9887, 0.824, 0.8487], ["O", 0.8791, 0.6747, 0.5571], ["O", 0.6273, 0.1698, 0.5934], ["O", 0.7553, 0.3709, 0.859], ["Y", 0.11, 0.5693, 0.6498], ["O", 0.9701, 0.55, 0.7042], ["Y", 0.7948, 0.0852, 0.6253], ["Ti", 0.3484, 0.2044, 0.8707], ["Ti", 0.9698, 0.3076, 0.6119], ["O", 0.1939, 0.0744, 0.4868], ["O", 0.3872, 0.5285, 0.7473], ["Ti", 0.1422, 0.7567, 0.8458], ["O", 0.0821, 0.6884, 0.7927], ["O", 0.3679, 0.2277, 0.7283], ["O", 0.8115, 0.4481, 0.5527], ["Ti", 0.8733, 0.6652, 0.6914], ["Y", 0.4294, 0.5295, 0.6035], ["O", 0.7055, 0.2621, 0.5179], ["Y", 0.7113, 0.5497, 0.8349], ["Y", 0.8651, 0.8676, 0.9058], ["O", 0.2014, 0.0907, 0.5664], ["O", 0.2086, 0.6227, 0.4912], ["O", 0.4488, 0.9694, 0.4871], ["O", 0.0224, 0.0206, 0.8967], ["Y", 0.5546, 0.6077, 0.7451], ["O", 0.6702, 0.0746, 0.4759], ["O", 0.9617, 0.8173, 0.9598], ["O", 0.147, 0.9881, 0.827], ["O", 0.199, 0.01, 0.9529], ["O", 0.0775, 0.1793, 0.7367], ["Ti", 0.528, 0.8837, 0.7631], ["Ti", 0.191, 0.0055, 0.8954], ["O", 0.0189, 0.4824, 0.5095], ["O", 0.4685, 0.0229, 0.7421], ["Y", 0.672, 0.2528, 0.904], ["Ti", 0.3052, 0.0183, 0.5171], ["Ti", 0.6425, 0.6408, 0.929], ["O", 0.2877, 0.3563, 0.8766], ["O", 0.4366, 0.8251, 0.6604], ["Ti", 0.7094, 0.3249, 0.5713], ["O", 0.7109, 0.6957, 0.6054], ["O", 0.4537, 0.7861, 0.8907], ["Ti", 0.8442, 0.7755, 0.6097], ["Ti", 0.1834, 0.5077, 0.5281], ["O", 0.1383, 0.3684, 0.791], ["O", 0.0094, 0.3481, 0.8709], ["O", 0.5491, 0.3156, 0.6819], ["O", 0.3478, 0.3717, 0.6295], ["Y", 0.4778, 0.8212, 0.5344], ["Y", 0.4319, 0.4429, 0.908], ["O", 0.1493, 0.6602, 0.98], ["O", 0.8872, 0.3914, 0.7895], ["O", 0.7885, 0.8178, 0.6634], ["O", 0.1832, 0.0925, 0.6551], ["O", 0.7884, 0.1997, 0.8003], ["Y", 0.2906, 0.2838, 0.5757], ["O", 0.2856, 0.6344, 0.6267], ["O", 0.8923, 0.7646, 0.7348], ["O", 0.2083, 0.8453, 0.8907], ["O", 0.4093, 0.1551, 0.5371], ["O", 0.8345, 0.9232, 0.5869], ["O", 0.7271, 0.5699, 0.9684], ["O", 0.3911, 0.3955, 0.4723], ["O", 0.5092, 0.8813, 0.8221], ["Ti", 0.7293, 0.3277, 0.7633], ["O", 0.8247, 0.9816, 0.852], ["Ti", 0.9896, 0.9916, 0.8298], ["Y", 0.3682, 0.4012, 0.6961], ["Ti", 0.5038, 0.0797, 0.5739], ["O", 0.6804, 0.9765, 0.7758], ["Y", 0.3012, 0.7007, 0.9222], ["Y", 0.1524, 0.454, 0.8499], ["Y", 0.6811, 0.4264, 0.6631], ["Ti", 0.948, 0.5374, 0.5614], ["O", 0.4091, 0.1032, 0.6232], ["O", 0.8481, 0.8656, 0.467], ["O", 0.9266, 0.1742, 0.5818], ["O", 0.5925, 0.5338, 0.4913], ["O", 0.6263, 0.1014, 0.8598], ["O", 0.6801, 0.0447, 0.6769], ["Ti", 0.01, 0.1917, 0.8979], ["O", 0.2012, 0.7253, 0.6954], ["Y", 0.6798, 0.6006, 0.5452]]}, "structure_after_r2scan": {"lattice_angstrom": [[11.592, 0.0, 0.0], [0.0, 11.592, 0.0], [0.0, 0.0, 32.267]], "sites_fractional": [["Ge", 0.9648, 0.9696, 0.4524], ["Ge", 0.2747, 0.3048, 0.4543], ["Ge", 0.9817, 0.4248, 0.4554], ["Ge", 0.2381, 0.7518, 0.462], ["Ge", 0.5234, 0.0144, 0.442], ["Ge", 0.7085, 0.2201, 0.4581], ["Ge", 0.5043, 0.4808, 0.4471], ["Ge", 0.7333, 0.7639, 0.4486], ["Ge", 0.1367, 0.3898, 0.4038], ["Sn", 0.3614, 0.1358, 0.4087], ["Ge", 0.1104, 0.8582, 0.4116], ["Sn", 0.384, 0.6426, 0.4112], ["Ge", 0.6125, 0.3527, 0.4035], ["Sn", 0.885, 0.1483, 0.4133], ["Ge", 0.6274, 0.8792, 0.3969], ["Sn", 0.859, 0.5936, 0.4156], ["Ge", 0.0122, 0.2608, 0.3597], ["Ge", 0.2373, 0.9891, 0.3638], ["Ge", 0.9912, 0.7365, 0.3637], ["Ge", 0.2565, 0.5127, 0.36], ["Ge", 0.4924, 0.2444, 0.3563], ["Ge", 0.7599, 0.0108, 0.3597], ["Ge", 0.5032, 0.7546, 0.3569], ["Ge", 0.7376, 0.4837, 0.3603], ["Ge", 0.125, 0.125, 0.3158], ["Ge", 0.375, 0.375, 0.3158], ["Ge", 0.125, 0.625, 0.3158], ["Ge", 0.375, 0.875, 0.3158], ["Ge", 0.625, 0.125, 0.3158], ["Ge", 0.875, 0.375, 0.3158], ["Ge", 0.625, 0.625, 0.3158], ["Ge", 0.875, 0.875, 0.3158], ["Ge", 0.0041, 0.9959, 0.2724], ["Ge", 0.2459, 0.2541, 0.2724], ["Ge", 0.0041, 0.4959, 0.2724], ["Ge", 0.2459, 0.7541, 0.2724], ["Ge", 0.5041, 0.9959, 0.2724], ["Ge", 0.7459, 0.2541, 0.2724], ["Ge", 0.5041, 0.4959, 0.2724], ["Ge", 0.7459, 0.7541, 0.2724], ["Ge", 0.125, 0.375, 0.226], ["Sn", 0.375, 0.125, 0.226], ["Ge", 0.125, 0.875, 0.226], ["Sn", 0.375, 0.625, 0.226], ["Ge", 0.625, 0.375, 0.226], ["Sn", 0.875, 0.125, 0.226], ["Ge", 0.625, 0.875, 0.226], ["Sn", 0.875, 0.625, 0.226], ["Ge", 0.0041, 0.2541, 0.1796], ["Ge", 0.2459, 0.9959, 0.1796], ["Ge", 0.0041, 0.7541, 0.1796], ["Ge", 0.2459, 0.4959, 0.1796], ["Ge", 0.5041, 0.2541, 0.1796], ["Ge", 0.7459, 0.9959, 0.1796], ["Ge", 0.5041, 0.7541, 0.1796], ["Ge", 0.7459, 0.4959, 0.1796], ["Ge", 0.125, 0.125, 0.1362], ["Ge", 0.375, 0.375, 0.1362], ["Ge", 0.125, 0.625, 0.1362], ["Ge", 0.375, 0.875, 0.1362], ["Ge", 0.625, 0.125, 0.1362], ["Ge", 0.875, 0.375, 0.1362], ["Ge", 0.625, 0.625, 0.1362], ["Ge", 0.875, 0.875, 0.1362], ["Ge", 0.0074, 0.9926, 0.0912], ["Ge", 0.2463, 0.2551, 0.0882], ["Ge", 0.005, 0.4979, 0.0928], ["Ge", 0.2503, 0.7502, 0.0942], ["Ge", 0.4961, 0.0061, 0.0916], ["Ge", 0.7578, 0.2411, 0.093], ["Ge", 0.5118, 0.4884, 0.0934], ["Ge", 0.7427, 0.759, 0.0904], ["Ge", 0.1205, 0.3804, 0.0424], ["Sn", 0.3768, 0.1306, 0.0364], ["Ge", 0.1333, 0.8697, 0.0473], ["Sn", 0.3833, 0.6212, 0.0491], ["Ge", 0.6399, 0.3662, 0.05], ["Sn", 0.879, 0.112, 0.0402], ["Ge", 0.6178, 0.89, 0.0457], ["Sn", 0.8827, 0.6318, 0.0456], ["Ge", 0.9831, 0.2714, 0.9969], ["Ge", 0.2645, 0.9625, 0.9962], ["Ge", 0.0311, 0.7409, 0.9987], ["Ge", 0.2336, 0.5267, 0.001], ["Ge", 0.5471, 0.2446, 0.9972], ["Ge", 0.7212, 0.0104, 0.9925], ["Ge", 0.4813, 0.7773, 0.0038], ["Ge", 0.7794, 0.4686, 0.0062], ["O", 0.7818, 0.3011, 0.6171], ["O", 0.9685, 0.1457, 0.825], ["O", 0.3702, 0.9488, 0.5659], ["O", 0.0058, 0.2742, 0.6615], ["O", 0.1177, 0.6263, 0.8718], ["O", 0.176, 0.4676, 0.7006], ["O", 0.1953, 0.3111, 0.5018], ["Y", 0.7588, 0.9522, 0.5199], ["O", 0.9422, 0.0232, 0.5038], ["O", 0.0931, 0.3107, 0.5749], ["Y", 0.7748, 0.9283, 0.7174], ["O", 0.5512, 0.7219, 0.9601], ["O", 0.9428, 0.6897, 0.6364], ["O", 0.9064, 0.9298, 0.7764], ["Ti", 0.8662, 0.2913, 0.8348], ["Ti", 0.2833, 0.7692, 0.6472], ["Ti", 0.0449, 0.1284, 0.6808], ["O", 0.1645, 0.1508, 0.8724], ["Y", 0.1401, 0.1713, 0.7961], ["O", 0.6395, 0.1352, 0.9724], ["O", 0.8685, 0.3645, 0.9811], ["O", 0.5699, 0.2235, 0.7596], ["O", 0.3048, 0.5101, 0.9526], ["O", 0.9561, 0.2776, 0.4677], ["Y", 0.0241, 0.3808, 0.7306], ["Ti", 0.7086, 0.0438, 0.8201], ["O", 0.7632, 0.3246, 0.7115], ["Y", 0.5931, 0.7339, 0.6571], ["Y", 0.0468, 0.1776, 0.522], ["Ti", 0.4118, 0.6854, 0.8372], ["O", 0.5891, 0.9549, 0.5521], ["O", 0.4082, 0.7519, 0.7455], ["O", 0.1016, 0.5723, 0.5682], ["O", 0.2708, 0.7131, 0.8113], ["O", 0.6162, 0.7943, 0.7258], ["O", 0.4967, 0.6534, 0.5569], ["O", 0.6519, 0.4565, 0.774], ["O", 0.5767, 0.5344, 0.8925], ["Ti", 0.433, 0.1575, 0.7639], ["Y", 0.5042, 0.1262, 0.6763], ["O", 0.5079, 0.5532, 0.6634], ["O", 0.9142, 0.0443, 0.675], ["Ti", 0.92, 0.7541, 0.7852], ["O", 0.1998, 0.8753, 0.6176], ["O", 0.6004, 0.4267, 0.583], ["O", 0.6658, 0.7783, 0.4993], ["O", 0.8437, 0.1871, 0.8928], ["O", 0.3334, 0.173, 0.8101], ["O", 0.3629, 0.851, 0.9769], ["O", 0.3461, 0.0409, 0.8878], ["Ti", 0.256, 0.0159, 0.6079], ["O", 0.5383, 0.6288, 0.8112], ["O", 0.743, 0.7034, 0.8935], ["O", 0.7433, 0.9368, 0.9468], ["O", 0.337, 0.561, 0.8666], ["O", 0.0371, 0.2219, 0.949], ["Y", 0.2443, 0.6373, 0.7452], ["O", 0.4775, 0.2589, 0.8765], ["O", 0.5395, 0.3263, 0.9516], ["O", 0.3079, 0.461, 0.548], ["O", 0.2709, 0.8384, 0.5059], ["O", 0.8157, 0.6605, 0.8038], ["O", 0.95, 0.466, 0.611], ["Y", 0.4876, 0.9258, 0.8788], ["O", 0.7186, 0.5907, 0.6884], ["O", 0.9744, 0.812, 0.8422], ["O", 0.8662, 0.6711, 0.5541], ["O", 0.6267, 0.1653, 0.5841], ["O", 0.742, 0.3678, 0.8593], ["Y", 0.1019, 0.568, 0.6461], ["O", 0.9582, 0.5401, 0.6995], ["Y", 0.7864, 0.0847, 0.6224], ["Ti", 0.3364, 0.1945, 0.8671], ["Ti", 0.9621, 0.3047, 0.6074], ["O", 0.185, 0.0665, 0.4816], ["O", 0.3858, 0.5148, 0.7424], ["Ti", 0.1262, 0.7476, 0.8373], ["O", 0.0661, 0.6853, 0.7848], ["O", 0.356, 0.2168, 0.7221], ["O", 0.8065, 0.4437, 0.5484], ["Ti", 0.8628, 0.6567, 0.6871], ["Y", 0.4209, 0.5267, 0.5989], ["O", 0.7033, 0.2652, 0.51], ["Y", 0.6964, 0.5457, 0.8354], ["Y", 0.8657, 0.8534, 0.9048], ["O", 0.1959, 0.0885, 0.5617], ["O", 0.199, 0.6174, 0.4851], ["O", 0.4353, 0.955, 0.4813], ["O", 0.0102, 0.0083, 0.8928], ["Y", 0.5485, 0.5973, 0.7421], ["O", 0.6483, 0.0737, 0.4695], ["O", 0.9809, 0.7946, 0.9527], ["O", 0.1269, 0.9774, 0.8182], ["O", 0.1906, 0.9939, 0.9501], ["O", 0.0691, 0.1801, 0.7333], ["Ti", 0.5043, 0.8686, 0.7597], ["Ti", 0.1749, 0.994, 0.8932], ["O", 0.0125, 0.4789, 0.5063], ["O", 0.4502, 0.0122, 0.7391], ["Y", 0.6568, 0.2297, 0.9007], ["Ti", 0.2941, 0.0119, 0.5132], ["Ti", 0.6466, 0.6317, 0.9281], ["O", 0.2715, 0.3361, 0.8812], ["O", 0.4281, 0.8223, 0.6517], ["Ti", 0.7029, 0.3187, 0.5654], ["O", 0.6894, 0.7015, 0.5995], ["O", 0.4216, 0.7537, 0.889], ["Ti", 0.8269, 0.7737, 0.6062], ["Ti", 0.1757, 0.5077, 0.5249], ["O", 0.1315, 0.3657, 0.7896], ["O", 0.0017, 0.333, 0.8669], ["O", 0.5322, 0.3052, 0.6732], ["O", 0.3265, 0.3751, 0.6251], ["Y", 0.4694, 0.8172, 0.5307], ["Y", 0.4233, 0.4266, 0.9069], ["O", 0.1482, 0.6469, 0.9798], ["O", 0.8752, 0.3664, 0.7857], ["O", 0.7734, 0.8138, 0.6597], ["O", 0.1726, 0.089, 0.6507], ["O", 0.7543, 0.1903, 0.805], ["Y", 0.2827, 0.2809, 0.5707], ["O", 0.2761, 0.6343, 0.6202], ["O", 0.8816, 0.7617, 0.7287], ["O", 0.1947, 0.837, 0.8822], ["O", 0.4032, 0.1481, 0.531], ["O", 0.8211, 0.9214, 0.5836], ["O", 0.7208, 0.536, 0.9626], ["O", 0.3957, 0.3895, 0.4692], ["O", 0.4759, 0.8563, 0.8179], ["Ti", 0.7136, 0.317, 0.7621], ["O", 0.8122, 0.9648, 0.8507], ["Ti", 0.9712, 0.9809, 0.825], ["Y", 0.3608, 0.3925, 0.6912], ["Ti", 0.4962, 0.0768, 0.5687], ["O", 0.6582, 0.9663, 0.7755], ["Y", 0.2603, 0.6814, 0.9174], ["Y", 0.1508, 0.4443, 0.8492], ["Y", 0.6692, 0.4161, 0.6587], ["Ti", 0.939, 0.5353, 0.558], ["O", 0.4014, 0.1055, 0.618], ["O", 0.8429, 0.8705, 0.4619], ["O", 0.9161, 0.1741, 0.5768], ["O", 0.605, 0.5282, 0.4828], ["O", 0.6065, 0.0673, 0.8629], ["O", 0.6672, 0.0403, 0.6727], ["Ti", 0.9989, 0.1826, 0.8956], ["O", 0.1881, 0.7178, 0.6887], ["Y", 0.6714, 0.5949, 0.5403]]}, "definitions": "The barrier for holes is the channel's valence edge less the insulator's, and that for electrons is the insulator's conduction edge less the channel's. By our own rule, the glass's valence edge passes over one filled level for every 20 anions, which in oxides usually puts it 0.2 to 0.7 eV under the highest, and with nitrogen can put it further. Its conduction edge passes over up to as many empty levels that are spread over fewer than ten atoms.", "notes_on_the_results": {"caveats": ["The channel has next to no gap in this calculation, and any that the real one has would lower the barrier for electrons."]}, "run_times": ["r²SCAN and HSE06 on the channel's crystal in our DFT code (8 atoms): 55 s on 16 vCPUs (Intel Xeon).", "melt, quench and vibrations of the glass with PET-MAD, 6 runs (99 atoms): 2,020 to 2,360 s each on 4 vCPUs (AMD EPYC).", "r²SCAN relaxation of the glass in our DFT code, 6 runs (99 atoms): 101 to 805 s each on 16 vCPUs (AMD EPYC, Intel Xeon).", "levels of the glass in our DFT code, once with HSE06 and twice with dielectric-dependent PBE0, 6 runs (99 atoms): 215 to 1,195 s each on 16 vCPUs (AMD EPYC, Intel Xeon).", "melt and quench of the insulator on the channel with PET-MAD, 10 runs (236 atoms): 1,114 to 2,217 s each on 16 vCPUs (AMD EPYC).", "r²SCAN relaxation of the stack in our DFT code, 10 runs (236 atoms): 266 to 1,112 s each on 16 vCPUs (AMD EPYC, Intel Xeon)."]}